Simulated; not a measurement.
{"series": "Permittivity and gap: anatase TiO₂ with 1 M for Ti and 1 interstitial Li in 8 formula units, in the lowest arrangement found, stress-free", "what_changes": "M", "about": "These values are gathered from the members' own records, and the series may have further members that aren't given here. A pair of members is compared in the methods that have both. The methods disagree on it if two put it in opposite orders, each by more than any stated margin, and it's otherwise too close to tell if one is within that margin. Signs are counted likewise. A percentage is null where the mean size is within the margin. Agreement between methods doesn't show that they're right.", "quantities": [{"quantity": "1000 over the mean static permittivity", "methods_and_checks": ["DFT in VASP at 0 K, in small ordered cells, from structures that the learned potential PET-MAD proposed. Each functional has its own relaxations. A ferroelectric cell's permittivity is that of one frozen domain. So a dopant or strain that makes it more polar can lower it here, and yet raise it at room temperature, by bringing the Curie point nearer. No such permittivity has a check against measurements. Of the checks against measurements that bear on such cells, r²SCAN+rVV10 passed 1 and missed 3, as the members' records say. It missed the check of changes with doping and alloying. A doped cell is one arrangement in one shape of cell, either of which can decide the sign of a change."], "agreement": {"margin": 0.4, "all methods": {"on_each_pair's_order": {"agree": 10, "disagree": 4, "too_close_to_tell": 1}}}}, {"quantity": "the permittivity between fields of ±1 MV/cm along the most polarisable axis", "methods_and_checks": ["DFT in VASP at 0 K, in small ordered cells, from structures that the learned potential PET-MAD proposed. Each functional has its own relaxations. Of the checks against measurements that bear on such cells, r²SCAN+rVV10 passed none and missed 1, as the members' records say. A doped cell is one arrangement in one shape of cell, either of which can decide the sign of a change."], "agreement": {"margin": 2.7, "all methods": {"on_each_pair's_order": {"agree": 14, "disagree": 1}}}}, {"quantity": "the gap, in eV", "methods_and_checks": ["DFT in VASP at 0 K, in small ordered cells, from structures that the learned potential PET-MAD proposed. Each functional has its own relaxations, but for the hybrids and any G₀W₀, which are on the r²SCAN+rVV10 structures. Of the checks against measurements that bear on such cells, HSE06 passed 1 and missed none, as the members' records say. A doped cell is one arrangement in one shape of cell, either of which can decide the sign of a change."], "agreement": {"margin": 0.02, "all methods": {"on_each_pair's_order": {"agree": 10, "disagree": 2, "too_close_to_tell": 3}}}}]}